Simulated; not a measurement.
{"step": "SiHC(CH3)(NCH3)2* → Me-amd* + SiH*", "abbreviations": {"Me-amd": "N,N'-dimethylacetamidinate, C4H9N2"}, "face": "Ni(111)", "about": "Part of a network of reactions for the thermal atomic layer deposition of Ni on itself. The slab was cut from the crystal at rev-vdW-DF2's lattice (a = 3.497 Å), and is 6.1 Å thick, with its lowest 50% of atoms held. It's a magnet in rev-vdW-DF2, with up to 0.7 μB on an atom, and the learned potentials that proposed its structures take no spin. In rev-vdW-DF2's tests of this slab with Cl, CO and an adatom, a finer k-mesh than the energies' moved an energy of adsorption by up to 0.01 eV (0.8%), a wider cell (where the site was the same) by 0.007 eV (0.4%), and more held layers by 0.01 eV (0.6%), where the percentages are of those energies' mean size. r²SCAN+rVV10 makes the clean slab a stronger magnet than rev-vdW-DF2 does (0.81 μB an atom against 0.65), and can stand apart on it: counted from CH₄ and H₂, it puts a C atom 0.48 eV higher, against at most 0.13 on the pure metals without spin.", "method": "Plane-wave PAW DFT in our DFT code. rev-vdW-DF2 made the structures and vibrations, from starts that learned potentials proposed, and r²SCAN+rVV10, optB88-vdW and RPBE are single points on those structures. optB88-vdW is close kin to rev-vdW-DF2, so their agreement shows little, and RPBE has no dispersion, so it binds large fragments too weakly. A star marks what is adsorbed. Each fragment is alone in its cell on a clean face, where a film that grows is crowded and rough. Energies are electronic, with no zero-point energy unless they say so. The slab is Ni64, with its lowest 32 atoms held, in a cell of 0.85 nm² by 22.5 Å, with a dipole correction. Its k-mesh is 2×2 shifted for structures and 3×3 shifted for energies, which are extrapolated from a Gaussian smearing of 0.2 eV. Each energy had a search for lower electronic states. rev-vdW-DF2's also tested for a magnet, and the other methods have spin only where it found one. Wavenumbers are with the slab held still, so by the reduced mass the stretch of a bond to one of its atoms is too low, by up to about half where that atom is much the lighter. Reactants and products are each at their lowest found, and apart, from runs that aren't among those timed here. Atoms count as bonded within 1.22 times the sum of their covalent radii plus 0.1 Å, and hollows of different stacking aren't told apart.", "search": "The learned potential PET-MAD began 18 scans and 40 guesses with the bonds half made, and refined the lowest, which it also tried at 24 other places. Another learned potential climbed from 32 copies of the lowest tops. DFT tried 4 of the lowest paths, and a lower one may exist. Moves between sites and conformers are taken to be faster than the step. One calculator jumped between all these structures, which is the likely cause of any warning on its trajectory's energy.", "known_errors": ["Against 15 barriers of small molecules on Ru, Rh, Ir and NiAl, derived from measurements (three are those of functionals that match molecular beams, one of them RPBE), the mean absolute error was 0.41 eV (46% of the mean size) in rev-vdW-DF2, 0.50 (55%) in r²SCAN+rVV10, 0.35 (39%) in optB88-vdW and 0.16 (18%) in RPBE. On average rev-vdW-DF2 put the 7 from the gas 0.56 eV (77%) too low, the 5 splittings on the surface 0.29 eV (31%) too low and the 3 recombinations 0.28 eV (22%) too high. In rev-vdW-DF2, 29 differences between them of over 0.2 eV (0.87 on average) were 58% off, and 86% had the right sign. So rev-vdW-DF2 missed our pass mark (0.2 eV and 25%, with differences under 50% off and 85% right in sign). RPBE met it. Trends between faces are barely tested. No measured case had a halogen, a precursor or a large ligand, or was on Mo or a silicide.", "A random 162 steps were searched again on PET-MAD alone, about three times as hard and from another seed. In rev-vdW-DF2 its top was over 0.1 eV lower (about 14% of a typical barrier) in 24, and that much higher in 11. Only 10 of the lower ones were converged saddles that lead to the products, and those were at most 0.5 eV lower.", "As a test of the program alone, VASP made r²SCAN+rVV10 single points on the same structures for 1099 steps of smaller fragments without spin. Its barriers differed from our DFT code's by a mean 0.004 eV (0.6% of their mean size), and by at most 0.03."], "outcome": "The top is a saddle that was converged on DFT's forces, with a negative curvature along its mode. DFT relaxations from its two sides gave the structures before and after it. Those could stop at 0.05 eV/Å, so either may be a shelf and no true minimum.", "top_above_the_reactants_eV": {"rev-vdW-DF2": 0.01, "r²SCAN+rVV10": 0.04, "optB88-vdW": 0.02, "RPBE": 0.02, "range": "0.03 eV, of values near zero (0.03 eV without RPBE)"}, "reaction_energy_eV": {"rev-vdW-DF2": -1.52, "r²SCAN+rVV10": -1.5, "optB88-vdW": -1.58, "RPBE": -1.81, "range": "0.31 eV, 19% of their mean size (0.08 eV without RPBE)", "signs": "agree"}, "rates": {"about": "By transition-state theory, at kT/h over the highest in free energy of the top and the two sides, with no tunnelling, diffusion or count of equivalent paths. Where two fragments meet, a constant is per site, and is to be multiplied by both coverages. The adsorbate's atoms vibrate harmonically on a rigid slab, with imaginary modes and those under 50 cm⁻¹ raised to that, which understates the entropy of what is loosely bound.", "°C": [200, 300, 400], "forward": {"rev-vdW-DF2_zero_point_change_to_the_top_eV": -0.02, "rev-vdW-DF2_prefactor_over_the_top_at_300_°C_per_s": "4.8e+12", "log10_rate_constant_per_s": {"rev-vdW-DF2": [12.8, 12.8, 12.8], "r²SCAN+rVV10": [12.5, 12.5, 12.6], "optB88-vdW": [12.7, 12.7, 12.7], "RPBE": [12.6, 12.7, 12.7], "range": [0.3, 0.3, 0.2], "range_without_RPBE": [0.3, 0.3, 0.2]}}, "backward": {"rev-vdW-DF2_zero_point_change_to_the_top_eV": -0.06, "rev-vdW-DF2_prefactor_over_the_top_at_300_°C_per_s": "4.8e+11", "log10_rate_constant_per_s": {"rev-vdW-DF2": [-4.0, -1.2, 0.7], "r²SCAN+rVV10": [-4.0, -1.3, 0.7], "optB88-vdW": [-4.7, -1.9, 0.2], "RPBE": [-7.2, -3.9, -1.5], "range": [3.2, 2.7, 2.2], "range_without_RPBE": [0.7, 0.7, 0.5]}}}, "in_rev-vdW-DF2": {"apart": {"SiHC(CH3)(NCH3)2*": "N to 2 Ni (×2); Si to 3 Ni", "Me-amd*": "N to 1 Ni; N to 2 Ni", "SiH*": "Si to 3 Ni"}, "along_the_path": {"before": {"eV_against_the_top_on_the_structures_mesh": -0.01, "parting_C6–Si11_Å": 2.06, "bonded": "N to 2 Ni (×2); Si to 3 Ni"}, "top": {"eV_against_the_top_on_the_structures_mesh": 0.0, "parting_C6–Si11_Å": 2.18, "bonded": "N to 2 Ni (×2); Si to 3 Ni"}, "after": {"eV_against_the_top_on_the_structures_mesh": -1.44, "parting_C6–Si11_Å": 4.47, "bonded": "N to 2 Ni; Si to 3 Ni; N to 1 Ni"}}, "at_the_top": {"bonds_to_the_slab_Å": {"N5–Ni(s)": [1.97, 2.01], "Si11–Ni(s)": [2.14, 2.33, 2.36], "N13–Ni(s)": [1.95, 2.0]}, "own_bonds_Å": {"C1–N5": 1.48, "N5–C6": 1.46, "C6–C7": 1.53, "C6–Si11": 2.18, "Si11–H12": 1.51, "C6–N13": 1.46, "N13–C14": 1.48}, "bader_charge_e": -0.24, "bader_charges_e": {"C1": 0.28, "N5": -0.95, "C6": 0.26, "C7": 0.03, "Si11": 1.32, "N13": -0.96, "C14": 0.31}, "work_function_eV": {"clean": 5.33, "with_it": 3.89}, "d_band_centre_of_the_bonded_atoms_when_clean_eV": -1.46, "moment_of_the_cell_μB": {"clean": 41.45, "with_it": 40.15}, "largest_move_of_a_slab_atom_Å": 0.19, "wavenumbers_cm-1": "115i 93 120 122 139 185 213 241 242 252 278 301 316 357 371 391 444 449 490 554 633 703 847 976 980 1035 1037 1058 1061 1105 1135 1166 1344 1378 1379 1389 1390 1414 1421 1442 1455 2012 2811 2834 2918 2919 2926 2967 2969 3028 3055", "structure_Å": "C1 0.00 0.00 2.52; H2 0.01 1.03 2.92; H3 0.07 -0.73 3.34; H4 0.92 -0.12 1.91; N5 -1.19 -0.29 1.69; C6 -2.43 0.16 2.33; C7 -2.43 0.09 3.85; H8 -1.60 0.67 4.28; H9 -3.35 0.52 4.25; H10 -2.34 -0.95 4.20; Si11 -2.23 2.25 1.74; H12 -2.03 2.86 3.12; N13 -3.60 -0.38 1.68; C14 -4.67 -0.83 2.60; H15 -4.30 -1.60 3.30; H16 -5.11 0.01 3.16; H17 -5.49 -1.29 2.01; Ni(s) -0.74 -1.45 0.16; Ni(s) -1.72 0.74 0.04; Ni(s) -3.21 2.94 -0.03; Ni(s) -0.68 2.91 0.09; Ni(s) -3.22 -1.45 0.08; Ni(s) -4.33 0.72 0.17"}}, "run_times": ["a search for a fragment's poses with the learned potential PET-MAD (81 atoms): 1,134 s on 16 vCPUs (Intel Xeon).", "a search for a step's saddles with the learned potential PET-MAD (81 atoms): 1,315 s on 16 vCPUs (AMD EPYC).", "rev-vdW-DF2 search for a saddle and its ends in our DFT code, with the learned potential PET-MAD choosing the steps, 2 runs (81 atoms): 723 to 4,145 s each on 16 vCPUs (Intel Xeon).", "rev-vdW-DF2 relaxation of a slab in our DFT code (64 atoms): 78 s on 16 vCPUs (AMD EPYC).", "rev-vdW-DF2 single point on a slab in our DFT code, with a search for lower electronic states, 3 runs (64 to 81 atoms): 145 to 250 s each on 16 vCPUs (AMD EPYC, Intel Xeon).", "r²SCAN+rVV10 single point on a slab in our DFT code, with a search for lower electronic states, 2 runs (64 to 81 atoms): 550 to 783 s each on 16 vCPUs (Intel Xeon).", "optB88-vdW single point on a slab in our DFT code, with a search for lower electronic states, 2 runs (64 to 81 atoms): 158 to 181 s each on 16 vCPUs (AMD EPYC).", "RPBE single point on a slab in our DFT code, with a search for lower electronic states, 2 runs (64 to 81 atoms): 316 to 335 s each on 16 vCPUs (Intel Xeon).", "searches for saddles and their ends with a learned potential, and not DFT (81 atoms): 39 s on one shared H100.", "rev-vdW-DF2 force constants of an adsorbate by finite differences in our DFT code, 3 runs (81 atoms): 718 to 1,149 s each on 16 vCPUs (AMD EPYC, Intel Xeon)."]}